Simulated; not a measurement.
{"formula": "HoAu3", "space_group": "Pmmn", "property": "relaxed structure and ground state", "method": {"name": "LDA", "program": "our DFT code", "in_general": "The crystal is relaxed with density functional theory in our DFT code, a plane-wave PAW code, using LDA, the local density approximation, with spin. DFT starts from a learned potential's guess (PET-MAD or PET-OMat) where that lies near the starting structure, and from the starting structure too where the guess goes far. A few collinear magnetic orders are tried wherever a moment survives, and the relaxation keeps the starting symmetry unless such an order lowers it. All this is at 0 K, for perfectly ordered crystals, without zero-point energy, spin–orbit coupling, a Hubbard U or long-range dispersion forces.", "caveats": ["Holding 4f in the core can leave false steps in formation energy against La and Lu, which keep it in the valence. We haven't measured them in LDA. A frozen 4f shell overstates the lanthanides' contraction. In our r²SCAN tests against measured cells, insulators' volumes were typically 2% too large with Pr or Nd and 1 to 2% too small with Dy to Tm, against 0.5% too large with Y, La or Lu.", "Its PAW files were made for PBE, and in tests two programs' LDA formation energies typically differed by 0.01 eV per atom, and by 0.02 in oxides.", "Our PAW files hold the 4f electrons of Ho in the core, as those of a trivalent ion, so its 4f moments and levels are left out unless a method treats that shell by name."]}, "notes": ["Ho is calculated as trivalent, with its 4f electrons held in the core, so their moment and levels are left out. Its PAW file is pslibrary's, regenerated by Quantum ESPRESSO 7.5's atomic code with an added f projector that was set by agreement with VASP.", "Holding 4f in the core can leave false steps in formation energy against La and Lu, which keep it in the valence. We haven't measured them in LDA. A frozen 4f shell overstates the lanthanides' contraction. In our r²SCAN tests against measured cells, insulators' volumes were typically 2% too large with Pr or Nd and 1 to 2% too small with Dy to Tm, against 0.5% too large with Y, La or Lu."], "values": {"volume_Å3_per_atom": 18.3, "density_g_per_cm3": 17.14, "formation_energy_eV_per_atom": -0.772, "band_gap_eV": 0.0, "magnetic_order_without_4f_moments": "none"}, "structure": {"origin_choice": 2, "cell": {"a": 4.913, "b": 5.92, "c": 5.035}, "sites": [["Ho", "2a", 0.25, 0.25, 0.1557], ["Au", "2b", 0.25, 0.75, 0.1659], ["Au", "4e", 0.25, -0.0054, 0.6608]], "relaxed_in": "LDA", "starting_structure": "a measured one from the Crystallography Open Database", "before_relaxation": {"space_group": "Pmmn", "origin_choice": 2, "cell": {"a": 4.966, "b": 6.06, "c": 5.086}, "sites": [["Ho", "2a", 0.25, 0.25, 0.155], ["Au", "2b", 0.25, 0.75, 0.155], ["Au", "4e", 0.25, 0, 0.655]]}}, "measured": ["Measured at an unlisted temperature: a = 4.966 Å, b = 6.060 Å and c = 5.086 Å (McMasters et al., Journal of the Less Common Metals, 1971; COD 1510499). The relaxed volume is 4.3% smaller. In the measured cell, the relaxed fractional coordinates put every atom within 0.06 Å of its measured place."], "notes_on_the_results": {"notes": ["Relaxed HoAu₃: space group Pmmn, 8 atoms in the primitive cell, 18.30 Å³ per atom, 17.14 g/cm³", "Neighbours: Ho has 12 Au at 2.91 to 3.00 Å [anticuboctahedron]. Au1 has 8 Au (2 at 2.88, 2 at 2.93 and 4 at 3.01 Å) and 4 Ho (2 at 2.94 and 2 at 2.96 Å) [anticuboctahedron]. Au2 has 8 Au at 2.88 to 3.02 Å and 4 Ho (1 at 2.91, 1 at 2.96 and 2 at 3.00 Å) [anticuboctahedron].", "Formation energy: −0.772 eV per atom, from hcp Ho (space group P6_3/mmc) and fcc Au (space group Fm-3m).", "Magnetism: no moments. No lower state came from starting with parallel spins. Ho's 4f moment is left out, since its 4f electrons are held in the core.", "Band gap (LDA): none, so it is a metal. The density of states at the Fermi level, averaged over about 0.1 eV, is 0.32 per eV per atom."]}, "run_times": {"this_calculation": ["Our DFT code, LDA single point, 5 runs (8 atoms): from 6 s (200 k-points, light settings) to 16 s (200 k-points, spin-polarised, light settings) on 4 vCPUs (AMD EPYC), summing to 54 s.", "Our DFT code, LDA relaxation (8 atoms, 240 k-points, 6 steps): 47 s on 4 vCPUs (AMD EPYC).", "Our DFT code, LDA relaxation (8 atoms, 588 k-points, 5 steps): 14 s on 16 vCPUs (AMD EPYC).", "Our DFT code, LDA single point with band energies (8 atoms, 300 k-points, bands at 264 k-points): 27 s on 4 vCPUs (AMD EPYC).", "Together these used 12 vCPU-minutes."]}}